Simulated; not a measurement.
{"property": "hyperfine couplings of a paramagnetic defect, as ESR and ENDOR would see them", "host": "wurtzite AlN", "formula": "AlN", "defect": "a vacancy of Al next to an interstitial H", "symbol": "v_Al–H_i", "charge": -1, "spin_S": "1/2", "method": "Every coupling is calculated by DFT, and not measured, in the plane-wave PAW program VASP 6.6.1 (a patched build), with the tensors as in Szász, Hornos, Marsman and Gali (Phys. Rev. B 88, 075202). Each is under its method's name: the screened hybrid HSE06; DD-PBE0, an unscreened hybrid with a share of 1/ε∞ = 0.236 of exact exchange (with ε∞ from r²SCAN in our DFT code); the meta-GGA r²SCAN; or the GGA PBEsol. With less exact exchange a trapped carrier tends to spread further. The cell has 160 sites, on r²SCAN's lattice from our DFT code, with the Γ point alone, a cutoff of 400 eV and the PAW files Al_GW, H and N. The starting structure and the spin came from an earlier search over sites, shapes and spins, in r²SCAN and HSE06 in our DFT code. HSE06 relaxed it at that spin, aiming at forces under 0.05 eV/Å. Each method was then made self-consistent at that one structure and spin, from HSE06's orbitals. To show the one k-point's error, which is probably smaller in the hybrids, PBEsol was also run on a 2×2×2 Monkhorst–Pack mesh. The contact term includes VASP's perturbative term for the core's polarisation at N, which VASP finds with a GGA's potential in every method. It leaves out the frozen core's polarisation at Al. The calculation is scalar-relativistic, with no spin–orbit coupling, and so has no g shift and no orbital term. It has no vibrations either. Nuclear spins, moments and abundances are from EasySpin's table, after Stone (IAEA INDC(NDS)-0658 and 0650).", "lab_check": "For nuclei other than transition-metal guests' own, the method passed its check against 73 measured couplings of 45 centres: HSE06's median error in a coupling's size was 7%, with 65 within 30%. DD-PBE0's was 7%, r²SCAN's 10% and PBEsol's 19%. HSE06's median error in 16 measured quadrupole couplings' sizes was 8%, and 58 of 71 centres had the point group of their source's model. Signs weren't checked, and many of the measured values were read from abstracts or from others' tables. Another 8 measured centres have no finished calculation.", "known_error": "In tests in HSE06 on a few centres, the largest coupling of the atom with the most spin changed by up to 7% in a cell twice as large (5 centres, in SiC, AlN, Si₃N₄ and HfO₂), by up to 3% with a higher cutoff and finer grids (9 centres), and by under 1% when relaxed further (10). In the first two of those tests, weaker couplings changed by up to 11% and 6%. All of those were at the Γ point. For five more centres in smaller cells of InGaZnO₄, In₂O₃ and ZnO, three of them at a mean-value point, the higher cutoff and finer grids changed none by over 4%. In narrower gaps the spin reaches further, and the errors are larger: for Se⁺ in Si, in PBEsol, 512 sites on a mesh changed the nearest Si's coupling by about 20%, and a weaker one by over a factor of two. Each PAW file was tested on a few small radicals or free ions, against all-electron X2C in PySCF in the same functional, with the coupling's operator by our own code. Each isotope below has VASP's error in a for the worst test with s-like spin, and for the worst with pure p or d spin, whose a comes from polarisation alone, where there was such a test. Those errors are percentages of the all-electron HSE06 value, and a positive one lies on the side away from zero. With p or d spin, much of r²SCAN's and PBEsol's difference from HSE06 in a is this error in the core's treatment, so b and the atoms' spins compare the functionals more fairly. The field gradients weren't tested in that way. Quadrupole couplings of B, Zn, Ga, Ge and In may be somewhat off. Searching 61 defects again, with three times the random moves, found a lower state at 7 of their 183 stable charges (4%).", "definitions": "Couplings are for H = S·A·I, with the state's whole spin S, and include the sign of the isotope's magnetic moment. The isotropic part a is the contact term. The axial part b is half of the dipolar principal value of largest size, so an axial tensor has a + 2b along its axis and a − b across it. At g = 2, 28.0 MHz splits a line by 1 mT. Vzz is the electric field gradient's principal value of largest size, and η is |Vxx − Vyy|/|Vzz|. In the methods other than HSE06, b and Vzz are from the principal values whose axes lie nearest to HSE06's. An atom's spin is the net spin, in electrons, of all the space that is nearer to it than to any other atom, so a vacancy's is shared among its neighbours. The parts by angular momentum are those within its PAW sphere, which misses much of a diffuse orbital and can take in some of a neighbour's. Places are in Å from the defect's middle. They and the axes are in the Cartesian frame of the primitive cell below. A small v is a vacancy.", "notes": ["The quadrupole coupling of Al may be somewhat too small, through its PAW file."], "structure_in_HSE06": {"in_words": "One H lies between the sites, with 1 N at 1.03 Å. A 4-fold site of Al is empty, 0.94 Å from the H.", "atoms_as_element_x_y_z_spin": ["H 0.00 0.44 -0.17 0.01", "N 0.00 1.44 -0.44 0.00", "N 1.68 -1.39 -0.42 0.05", "N -1.68 -1.39 -0.42 0.05", "N 0.00 -0.43 2.33 0.77", "Al 0.00 1.35 -2.35 0.00", "Al 1.58 2.25 0.18 0.00", "Al -1.58 2.25 0.18 0.00"]}, "spin_on_all_atoms_by_element": {"HSE06": {"Al": 0.0, "H": 0.01, "N": 0.99}, "DD-PBE0": {"Al": 0.0, "H": 0.01, "N": 0.99}, "r²SCAN": {"Al": 0.0, "H": 0.0, "N": 0.99}, "PBEsol": {"Al": 0.03, "H": 0.01, "N": 0.97}, "PBEsol on the mesh": {"Al": 0.02, "H": 0.01, "N": 0.97}}, "isotopes": {"¹H": {"I": "1/2", "γ/2π_MHz/T": 42.577, "natural_abundance_percent": 99.9885, "tests_on_radicals": {"with s-like spin": {"all_electron_a_in_HSE06_MHz": 1440, "VASP's_error_percent": {"HSE06": 0, "r²SCAN": 1, "PBEsol": 0}}}}, "¹⁴N": {"I": "1", "γ/2π_MHz/T": 3.078, "Q_barn": 0.02044, "natural_abundance_percent": 99.632, "tests_on_radicals": {"with s-like spin": {"all_electron_a_in_HSE06_MHz": 127, "VASP's_error_percent": {"HSE06": 2, "r²SCAN": 13, "PBEsol": 5}}, "with pure p spin": {"all_electron_a_in_HSE06_MHz": 26.2, "VASP's_error_percent": {"HSE06": 6, "r²SCAN": 67, "PBEsol": 22}}, "VASP's_error_in_b_in_HSE06_percent": 3}}, "²⁷Al": {"I": "5/2", "γ/2π_MHz/T": 11.103, "Q_barn": 0.1466, "natural_abundance_percent": 100.0, "tests_on_radicals": {"with s-like spin": {"all_electron_a_in_HSE06_MHz": 640, "VASP's_error_percent": {"HSE06": -1, "r²SCAN": -5, "PBEsol": 0}}, "with pure p spin": {"all_electron_a_in_HSE06_MHz": -118, "VASP's_error_percent": {"HSE06": 4, "r²SCAN": 11, "PBEsol": -4}}, "VASP's_error_in_b_in_HSE06_percent": 0}}}, "about_the_shells": "No symmetry was imposed on the runs. The approximate point group has those of the crystal's operations that keep the nearby atoms within 0.07 Å (0.2 Å in a flexible network, if its bonds match), and the main spins and their couplings within 15%, in HSE06 or on a mesh if one was run. Spins and tensors are averaged over it, since the supercell and its k-point often have less symmetry than the defect. Where they split like nuclei by more than that, the group found is too low. A shell is the nuclei of one element that lie about as far from the defect's middle and whose principal values match within about 5% of the largest, by symmetry or by chance. Its values are their mean, and its place, neighbours and axis are those of one of them. Only the defect's own atoms, those with the most spin and the most strongly coupled are given, and none that lies nearly as close to the defect's image in the next cell. The values are for one frozen structure, whose spin can be gathered on fewer atoms than ESR finds. A real centre that hops or tunnels between like distortions shows their average, and one on another of the host's sites may differ.", "approximate_point_group": "Cs", "shells": [{"nucleus": "¹H", "count": 1, "role": "the defect's own", "place_Å": "0.00 0.44 -0.17", "from_the_nearest_atom_with_the_most_spin_Å": 2.65, "neighbours": "1 N at 1.03 Å", "spin_on_each_atom": {"HSE06": 0.006, "DD-PBE0": 0.005, "r²SCAN": 0.004, "PBEsol": 0.007, "PBEsol on the mesh": 0.007}, "isotropic_a_MHz": {"HSE06": 0.77, "DD-PBE0": 0.79, "r²SCAN": 0.84, "PBEsol": 0.12, "PBEsol on the mesh": 0.1}, "axial_b_MHz": {"HSE06": 3.88, "DD-PBE0": 3.85, "r²SCAN": 3.28, "PBEsol": 2.41, "PBEsol on the mesh": 2.31}, "principal_values_in_HSE06_MHz": [8.54, -3.33, -2.89], "axis_of_b_in_HSE06": "0.00 -0.36 0.93"}, {"nucleus": "¹⁴N", "count": 1, "role": "the one with the most spin in HSE06", "place_Å": "0.00 -0.43 2.33", "neighbours": "3 Al at 1.87 Å", "spin_on_each_atom": {"HSE06": 0.767, "DD-PBE0": 0.764, "r²SCAN": 0.699, "PBEsol": 0.565, "PBEsol on the mesh": 0.553}, "spin_in_its_sphere_in_HSE06": {"s": 0.019, "p": 0.492}, "isotropic_a_MHz": {"HSE06": 26.7, "DD-PBE0": 26.1, "r²SCAN": 45.4, "PBEsol": 16.9, "PBEsol on the mesh": 16.7}, "core's_part_of_a_in_HSE06_MHz": -35.4, "axial_b_MHz": {"HSE06": 35.6, "DD-PBE0": 35.5, "r²SCAN": 33.2, "PBEsol": 26.1, "PBEsol on the mesh": 25.5}, "principal_values_in_HSE06_MHz": [98.0, -8.97, -8.97], "axis_of_b_in_HSE06": "0.00 0.01 1.00", "quadrupole_coupling_eQVzz/h_MHz": {"HSE06": 5.21, "DD-PBE0": 5.2, "r²SCAN": 4.69, "PBEsol": 3.64, "PBEsol on the mesh": 3.5}, "η_in_HSE06": 0.03}, {"nucleus": "²⁷Al", "count": 1, "place_Å": "0.00 1.41 2.68", "from_the_nearest_atom_with_the_most_spin_Å": 1.87, "neighbours": "4 N at 1.87 to 1.90 Å", "spin_on_each_atom": {"HSE06": 0.001, "DD-PBE0": 0.001, "r²SCAN": -0.001, "PBEsol": 0.003, "PBEsol on the mesh": 0.003}, "spin_in_its_sphere_in_HSE06": {"s": -0.003, "p": -0.005, "d": 0.004}, "isotropic_a_MHz": {"HSE06": -27.9, "DD-PBE0": -27.7, "r²SCAN": -26.7, "PBEsol": -19.6, "PBEsol on the mesh": -19.1}, "axial_b_MHz": {"HSE06": 1.16, "DD-PBE0": 1.17, "r²SCAN": 0.92, "PBEsol": 0.97, "PBEsol on the mesh": 0.97}, "principal_values_in_HSE06_MHz": [-29.4, -28.8, -25.6], "axis_of_b_in_HSE06": "0.00 1.00 -0.09", "quadrupole_coupling_eQVzz/h_MHz": {"HSE06": 3.93, "DD-PBE0": 3.93, "r²SCAN": 3.76, "PBEsol": 3.75, "PBEsol on the mesh": 3.73}, "η_in_HSE06": 0.04}, {"nucleus": "²⁷Al", "count": 2, "place_Å": "1.60 -1.36 2.63", "from_the_nearest_atom_with_the_most_spin_Å": 1.87, "neighbours": "4 N at 1.87 to 1.93 Å", "spin_on_each_atom": {"HSE06": -0.003, "DD-PBE0": -0.003, "r²SCAN": -0.005, "PBEsol": -0.001, "PBEsol on the mesh": -0.001}, "spin_in_its_sphere_in_HSE06": {"s": -0.003, "p": -0.006, "d": 0.003}, "isotropic_a_MHz": {"HSE06": -27.5, "DD-PBE0": -27.3, "r²SCAN": -26.3, "PBEsol": -19.4, "PBEsol on the mesh": -19.4}, "axial_b_MHz": {"HSE06": 0.9, "DD-PBE0": 0.9, "r²SCAN": 0.65, "PBEsol": 0.68, "PBEsol on the mesh": 0.68}, "principal_values_in_HSE06_MHz": [-28.8, -28.1, -25.7], "axis_of_b_in_HSE06": "0.86 -0.50 -0.08", "quadrupole_coupling_eQVzz/h_MHz": {"HSE06": 6.37, "DD-PBE0": 6.37, "r²SCAN": 6.19, "PBEsol": 6.22, "PBEsol on the mesh": 6.18}, "η_in_HSE06": 0.12}, {"nucleus": "¹⁴N", "count": 2, "place_Å": "-1.68 -1.39 -0.42", "from_the_nearest_atom_with_the_most_spin_Å": 3.36, "neighbours": "3 Al at 1.80 to 1.82 Å", "spin_on_each_atom": {"HSE06": 0.048, "DD-PBE0": 0.049, "r²SCAN": 0.075, "PBEsol": 0.111, "PBEsol on the mesh": 0.118}, "spin_in_its_sphere_in_HSE06": {"s": 0.002, "p": 0.034}, "isotropic_a_MHz": {"HSE06": 4.88, "DD-PBE0": 4.84, "r²SCAN": 7.43, "PBEsol": 5.99, "PBEsol on the mesh": 5.85}, "core's_part_of_a_in_HSE06_MHz": -2.37, "axial_b_MHz": {"HSE06": 2.49, "DD-PBE0": 2.53, "r²SCAN": 3.69, "PBEsol": 5.04, "PBEsol on the mesh": 5.3}, "principal_values_in_HSE06_MHz": [9.87, 2.4, 2.37], "axis_of_b_in_HSE06": "0.66 0.43 0.62", "quadrupole_coupling_eQVzz/h_MHz": {"HSE06": -0.47, "DD-PBE0": -0.47, "r²SCAN": -0.42, "PBEsol": -0.46, "PBEsol on the mesh": -0.41}, "η_in_HSE06": 0.94}, {"nucleus": "¹⁴N", "count": 2, "place_Å": "1.56 -1.34 4.56", "from_the_nearest_atom_with_the_most_spin_Å": 2.87, "neighbours": "4 Al at 1.89 to 1.93 Å", "spin_on_each_atom": {"HSE06": 0.036, "DD-PBE0": 0.037, "r²SCAN": 0.038, "PBEsol": 0.038, "PBEsol on the mesh": 0.037}, "spin_in_its_sphere_in_HSE06": {"s": 0.002, "p": 0.027}, "isotropic_a_MHz": {"HSE06": 4.03, "DD-PBE0": 3.98, "r²SCAN": 4.58, "PBEsol": 2.81, "PBEsol on the mesh": 2.75}, "core's_part_of_a_in_HSE06_MHz": -1.95, "axial_b_MHz": {"HSE06": 2.14, "DD-PBE0": 2.14, "r²SCAN": 2.19, "PBEsol": 2.04, "PBEsol on the mesh": 2.0}, "principal_values_in_HSE06_MHz": [8.3, 1.91, 1.87], "axis_of_b_in_HSE06": "0.52 -0.32 0.79", "quadrupole_coupling_eQVzz/h_MHz": {"HSE06": 0.12, "DD-PBE0": 0.13, "r²SCAN": 0.11, "PBEsol": 0.12, "PBEsol on the mesh": 0.1}, "η_in_HSE06": 0.62}, {"nucleus": "¹⁴N", "count": 1, "place_Å": "0.00 1.37 4.58", "from_the_nearest_atom_with_the_most_spin_Å": 2.88, "neighbours": "4 Al at 1.89 to 1.90 Å", "spin_on_each_atom": {"HSE06": 0.037, "DD-PBE0": 0.037, "r²SCAN": 0.039, "PBEsol": 0.041, "PBEsol on the mesh": 0.038}, "spin_in_its_sphere_in_HSE06": {"s": 0.002, "p": 0.028}, "isotropic_a_MHz": {"HSE06": 3.88, "DD-PBE0": 3.83, "r²SCAN": 4.55, "PBEsol": 2.79, "PBEsol on the mesh": 2.77}, "core's_part_of_a_in_HSE06_MHz": -2.02, "axial_b_MHz": {"HSE06": 2.2, "DD-PBE0": 2.21, "r²SCAN": 2.29, "PBEsol": 2.19, "PBEsol on the mesh": 2.05}, "principal_values_in_HSE06_MHz": [8.29, 1.7, 1.66], "axis_of_b_in_HSE06": "0.00 0.61 0.79", "quadrupole_coupling_eQVzz/h_MHz": {"HSE06": 0.11, "DD-PBE0": 0.11, "r²SCAN": 0.1, "PBEsol": 0.1, "PBEsol on the mesh": 0.06}, "η_in_HSE06": 0.98}, {"nucleus": "²⁷Al", "count": 1, "place_Å": "0.00 -0.44 5.13", "from_the_nearest_atom_with_the_most_spin_Å": 2.8, "neighbours": "4 N at 1.89 to 1.91 Å", "spin_on_each_atom": {"HSE06": -0.002, "DD-PBE0": -0.002, "r²SCAN": -0.002, "PBEsol": 0.0, "PBEsol on the mesh": 0.0}, "spin_in_its_sphere_in_HSE06": {"p": -0.002}, "isotropic_a_MHz": {"HSE06": 3.59, "DD-PBE0": 3.74, "r²SCAN": 3.79, "PBEsol": 5.44, "PBEsol on the mesh": 5.41}, "axial_b_MHz": {"HSE06": 0.36, "DD-PBE0": 0.36, "r²SCAN": 0.32, "PBEsol": 0.43, "PBEsol on the mesh": 0.42}, "principal_values_in_HSE06_MHz": [4.32, 3.22, 3.22], "axis_of_b_in_HSE06": "0.00 -0.01 1.00", "quadrupole_coupling_eQVzz/h_MHz": {"HSE06": 2.36, "DD-PBE0": 2.36, "r²SCAN": 2.44, "PBEsol": 2.53, "PBEsol on the mesh": 2.52}, "η_in_HSE06": 0.42}], "agreement_between_methods": {"about": "Each is against HSE06. The overlap is 1 − Σ|s − s′|/Σ(|s| + |s′|) over all atoms, and is 1 where their spins are the same. The counts and the mean are over the shells above that have a principal value of 5 MHz or more in HSE06, and the mean is of the changes' sizes, in the principal value whose axis lies nearest to that of HSE06's largest. DD-PBE0 has nearly HSE06's share of exact exchange in this host, so their agreement is little test.", "DD-PBE0": {"overlap_of_the_atoms'_spins": 1.0, "shells_with_the_same_sign_of_a": "7 of 7", "same_strongest_shell": true, "mean_change_in_the_largest_principal_value_percent": 1}, "r²SCAN": {"overlap_of_the_atoms'_spins": 0.93, "shells_with_the_same_sign_of_a": "7 of 7", "same_strongest_shell": true, "mean_change_in_the_largest_principal_value_percent": 15}, "PBEsol": {"overlap_of_the_atoms'_spins": 0.8, "shells_with_the_same_sign_of_a": "7 of 7", "same_strongest_shell": true, "mean_change_in_the_largest_principal_value_percent": 32}}, "host_crystal": {"space_group": "P6_3mc", "primitive_cell_Å": ["3.1071 0.0000 0.0000", "-1.5536 2.6908 0.0000", "0.0000 0.0000 4.9789"], "supercell_matrix": [[-4, 0, 0], [1, -2, 2], [2, 5, 0]], "nearest_image_Å": 12.4}, "run_times": ["a rough start in PBEsol or PBEsol+U, an HSE06 relaxation, and the couplings in HSE06 and then in the three other methods, and in PBEsol on a mesh, in VASP (160 atoms): 2,923 s on 16 vCPUs (AMD EPYC)."]}